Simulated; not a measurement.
{"formula": "Y2ScRhPd2Sn3", "space_group": "Amm2", "property": "Bader charges", "method": {"name": "r²SCAN, with Bader's analysis of the density", "program": "our DFT code", "known_error": "In our tests on over 100 crystals, our DFT code's and VASP's mean charges of an element differed by 0.01 e in the median, and by about 0.3 e at most, in perchlorates, where our DFT code's match a calculation with all the electrons."}, "notes": ["A Bader charge is not an oxidation state: in a salt it's usually smaller, and in an alloy it also counts how the atoms share the space.", "Our own script averages the atoms' charges, and gives any maximum of the density on a bond between two like atoms of a non-metal or metalloid to those atoms.", "Electrons between the atoms, as in an electride, count as an atom's unless the density has a maximum there.", "The values leave out spin–orbit coupling."], "structure": {"cell": {"a": 3.727, "b": 13.151, "c": 7.597}, "sites": [["Y", "4d", 0, 0.1996, 0], ["Sc", "2a", 0, 0, 0.4054], ["Rh", "2a", 0, 0, 0.7955], ["Pd", "4e", 0.5, 0.1623, 0.3027], ["Sn", "2b", 0.5, 0, 0.0671], ["Sn", "4e", 0.5, 0.1294, 0.6653]], "relaxed_in": "r²SCAN", "starting_structure": "a calculated one from the Open Quantum Materials Database"}, "values": {"mean_charges_e": {"Y": 1.68, "Sc": 1.6, "Rh": -1.21, "Pd": -1.45, "Sn": -0.28}, "mean_basin_volumes_Å3": {"Y": 15.3, "Sc": 11.9, "Rh": 21.0, "Pd": 25.3, "Sn": 24.0}}, "ground_state": {"method": "r²SCAN", "program": "our DFT code", "energy_above_hull_meV_per_atom": 12, "magnetic_order": "none"}, "run_times": {"this_property": ["Our DFT code, r²SCAN single point with Bader charges (9 atoms, 480 k-points): 49 s on 4 vCPUs (AMD EPYC)."]}}